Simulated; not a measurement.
{"formula": "RhPdAgIn", "space_group": "F-43m", "property": "orbital make-up of the electronic states", "method": {"name": "r²SCAN, with Löwdin's projections of the states", "program": "our DFT code", "known_error": "In our tests on 61 crystals, our DFT code and VASP agreed within 0.05 eV on a centre and 1 point on a share nine times in ten, but another choice of orbitals often changes a share by 10 to 60% of itself, and typically moves a centre by 0.1 eV, or by 0.3 for an early metal's d and 0.7 for a metal's p."}, "notes": ["Our DFT code projects the states on free atoms' orbitals, made orthogonal by Löwdin's method, and our own script averages over energy, so counts and shares are approximate.", "A shell's centre is the mean energy of the middle 80% of its filled states, over all its element's atoms, and its marks are the means around their 10% and 90% points. Its count includes its share of the bonds, so a formally empty shell has one too.", "Energies are from the Fermi level, and states are counted down to −12 eV, or −17 for In 5s and In 5p. A shell may have gaps between its marks, so its centre is a mean and needn't be a level. Weight in a distant band can pull a mark far out, and the centre too.", "Densities of states are of both spins, and are converged to about 5%, except beside narrow peaks and in dips. Those at the Fermi level are averaged over about 0.1 eV, so beside a steep edge they take in its tail.", "The rest of the states lies in shells that aren't named, such as most elements' outer s, or in no orbital, as between the atoms. Most metals' empty p shells aren't projected on, so their neighbours' counts and shares take in part of that weight.", "These states are calculated without spin–orbit coupling, which would split In 5p."], "structure": {"cell": {"a": 6.378}, "sites": [["Rh", "4a", 0, 0, 0], ["Pd", "4b", 0.5, 0.5, 0.5], ["Ag", "4c", 0.25, 0.25, 0.25], ["In", "4d", 0.75, 0.75, 0.75]], "relaxed_in": "r²SCAN", "starting_structure": "a calculated one from the Alexandria database"}, "values": {"filled_shells": {"Rh 4d": {"electrons_per_atom": 8.6, "centre_eV": -1.67, "lower_mark_eV": -4.2, "upper_mark_eV": -0.6}, "Pd 4d": {"electrons_per_atom": 9.4, "centre_eV": -2.79, "lower_mark_eV": -4.8, "upper_mark_eV": -1.3}, "Ag 4d": {"electrons_per_atom": 9.8, "centre_eV": -4.55, "lower_mark_eV": -5.4, "upper_mark_eV": -2.2}, "In 5s": {"electrons_per_atom": 1.2, "centre_eV": -6.13, "lower_mark_eV": -7.8, "upper_mark_eV": -2.1}, "In 5p": {"electrons_per_atom": 2.1, "centre_eV": -3.48, "lower_mark_eV": -5.7, "upper_mark_eV": -1.0}}, "states_at_the_fermi_level_per_eV_per_atom": 0.19, "mean_states_per_eV_per_atom_in_ranges_from_the_fermi_level": {"−1.5 to 0 eV": 1.01, "−0.3 to 0 eV": 0.22, "0 to 0.3 eV": 0.19, "0 to 1.5 eV": 0.33}, "shares_at_the_fermi_level_percent": {"Rh 4d": 41, "In 5p": 23, "Pd 4d": 10, "Ag 4d": 7, "In 5s": 5, "the rest": 14}, "states_at_the_fermi_level_per_eV_per_atom_of_its_element": {"Rh 4d": 0.3, "Pd 4d": 0.077, "Ag 4d": 0.055, "In 5s": 0.034, "In 5p": 0.17}}, "ground_state": {"method": "r²SCAN", "program": "our DFT code", "energy_above_hull_meV_per_atom": 43, "magnetic_order": "none"}, "notes_on_the_results": {"notes": ["Within 1.5 eV of the Fermi level the density of states, per eV and atom and averaged over about 0.1 eV, is highest (2.27) at −0.95 eV. It stays above half of that from −1.18 to −0.58 eV. Within 1.5 eV of the Fermi level it is lowest (0.18) at +0.10 eV."]}, "run_times": {"this_property": ["Our DFT code, r²SCAN single point with density of states (4 atoms, 10×10×10 k-mesh, 18×18×18 k-mesh for the density of states): 18 s on 4 vCPUs (AMD EPYC)."]}}